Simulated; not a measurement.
{"material": "amorphous Al₅₃Mg₄₇ oxynitride with 9% N", "nominal_atomic_percent": {"Al": 23.98, "Mg": 21.26, "N": 4.93, "O": 49.83}, "how_its_cells_were_made": "The learned potential PET-MAD-S 1.6 cooled 6 melts of about 101 atoms (starting temperature 3300 to 3600 K) at 73 to 230 K/ps, with its pressure corrected to DFT's, to 45% of their starting temperature, and then to 300 K in a few ps. VASP, in r²SCAN+rVV10 without spin, then relaxed each glass's atoms and volume at 0 K. Springs kept the hot anions from pairing. So fast a quench leaves more disorder than a real glass has, and the composition may really crystallise or unmix.", "cell": "Number 3 of 5. One cell's values scatter about the glass's.", "atoms_in_the_cell": {"Al": 25, "Mg": 22, "N": 5, "O": 52}, "structure": {"method": "A learned potential's quench, last relaxed in r²SCAN+rVV10 by our DFT code.", "cubic_cell_side_angstrom": 10.647, "positions_angstrom": {"Al": [[3.9, 0.02, 7.82], [6.9, 0.46, 5.75], [10.52, 2.27, 3.1], [7.41, 8.55, 4.63], [0.25, 10.22, 1.7], [2.98, 10.12, 2.14], [3.2, 9.21, 5.28], [2.8, 2.25, 1.94], [2.81, 3.88, 6.43], [5.45, 9.84, 2.55], [10.33, 6.55, 7.64], [5.78, 1.91, 0.81], [6.79, 2.53, 8.68], [1.63, 7.69, 3.45], [1.82, 8.45, 9.14], [9.7, 6.74, 4.43], [9.11, 4.4, 9.3], [4.99, 4.61, 2.22], [3.89, 1.3, 4.84], [3.89, 3.01, 9.56], [5.28, 5.25, 7.87], [8.68, 3.93, 3.73], [6.73, 5.4, 4.83], [10.13, 10.46, 9.67], [7.57, 7.17, 9.24]], "Mg": [[0.74, 3.1, 8.8], [6.21, 5.01, 10.51], [3.18, 6.82, 1.1], [5.01, 8.26, 9.9], [9.07, 9.15, 7.01], [4.68, 7.15, 4.13], [5.88, 2.99, 5.83], [8.04, 9.3, 1.37], [2.13, 4.89, 3.44], [0.94, 4.24, 0.65], [5.7, 8.07, 6.98], [6.94, 10.32, 9.29], [1.38, 0.75, 7.04], [8.73, 2.1, 0.51], [2.3, 5.83, 9.22], [9.12, 1.35, 7.51], [9.89, 10.27, 4.58], [0.19, 7.54, 1.07], [0.21, 4.27, 6.05], [7.15, 1.77, 3.4], [2.37, 6.76, 6.37], [2.27, 0.74, 9.9]], "N": [[1.29, 7.2, 7.99], [5.89, 6.81, 8.61], [5.47, 3.78, 9.02], [3.23, 0.16, 6.1], [6.96, 1.49, 10.16]], "O": [[4.12, 9.3, 3.68], [0.17, 0.58, 3.2], [6.86, 8.91, 2.99], [2.44, 9.97, 8.56], [3.16, 7.63, 9.97], [9.76, 8.84, 2.02], [3.93, 2.91, 5.55], [3.99, 2.08, 0.51], [10.44, 4.86, 8.25], [1.98, 5.02, 5.37], [3.55, 1.59, 8.59], [0.46, 1.14, 8.95], [3.49, 3.78, 2.55], [9.15, 8.39, 4.88], [7.2, 8.58, 10.35], [6.13, 4.82, 6.4], [1.66, 8.92, 2.17], [6.83, 1.57, 7.11], [8.17, 0.56, 4.57], [3.01, 6.69, 3.09], [0.32, 6.55, 3.23], [10.19, 3.38, 4.46], [1.65, 8.43, 5.0], [5.26, 9.71, 8.38], [1.17, 3.07, 2.21], [8.9, 7.5, 8.1], [7.05, 9.43, 6.19], [5.44, 5.42, 3.67], [0.47, 9.07, 10.2], [8.87, 2.68, 2.44], [1.39, 2.89, 6.94], [9.61, 0.36, 0.63], [2.29, 3.79, 9.84], [5.64, 1.14, 4.74], [8.38, 5.66, 3.91], [1.87, 0.55, 1.13], [6.2, 0.72, 2.07], [3.47, 5.11, 7.57], [10.26, 0.09, 6.43], [6.18, 3.52, 1.48], [10.11, 6.07, 5.97], [4.38, 9.52, 1.17], [3.27, 1.03, 3.17], [8.08, 5.61, 10.02], [8.45, 3.1, 8.31], [10.03, 3.46, 10.46], [4.82, 5.81, 0.94], [8.77, 10.35, 8.58], [1.36, 6.08, 0.56], [7.19, 3.49, 4.46], [6.51, 7.17, 5.17], [4.02, 7.81, 5.97]]}}, "density": {"method": "The volume that VASP's r²SCAN+rVV10 gave after the learned potential's quench.", "known_error": "It was 4% from the measured density (root mean square) in 45 oxide glasses and dense films.", "g_per_cm3": 2.9}, "thermal_conductivity": {"method": "Calculated by the harmonic theory of Allen and Feldman, in r²SCAN+rVV10 without spin, by our plane-wave PAW DFT code. That relaxed the cell's atoms again at its volume, to 0.003 eV/Å, and found its force constants by perturbation theory, at 500 eV and Γ. They were interpolated to 4×4×4 wavevectors, with the long-ranged forces of the Born charges. A mode's diffusivity sums its couplings to the others by the heat flux, and we gave that sum's delta function a Gaussian's standard deviation of 1.3 meV, which is four spacings of the lower half of the modes. The modes have Bose–Einstein statistics, and the structure is frozen at every temperature. Anharmonicity, the long free paths of sound waves, any electrons' heat and a film's interfaces are left out.", "known_error": "It usually reads low, and it failed its check on films. For about 55 bulk oxide glasses at room temperature, it gave a median 0.8 of the measured value, and 0.65 to 1.1 for eight in ten. About a quarter of those were measured as diffusivities, which we multiplied by our own heat capacities. For 19 oxide and nitride films the median was 0.8 too, but that range was 0.5 to 1.6, and it predicted the changes between one laboratory's films no better than assuming none. In–Zn and In–Ga–Zn oxides read 0.45 to 0.75, and no oxide of Hf or Zr could be checked. Other temperatures are nearly unchecked, and the cold values can be much lower still, as Si₃N₄'s was at 100 K.", "at_300_k_w_per_m_k": 1.44, "along_x_y_and_z_at_300_k_w_per_m_k": [1.42, 1.53, 1.36], "by_temperature_w_per_m_k": {"100 K": 0.602, "150 K": 0.927, "200 K": 1.16, "250 K": 1.32, "300 K": 1.44, "400 K": 1.58, "500 K": 1.66, "600 K": 1.71}}, "dielectric_response": {"method": "Perturbation theory in r²SCAN+rVV10 by our DFT code, on a shifted 2×2×2 mesh, with the ions' part from the harmonic modes at Γ. One soft mode can dominate that part in a cell.", "known_error": "These weren't themselves checked against measurements. In 356 oxide cells both constants were a median 2% above those of a method in VASP, whose static constant erred by about 25% against measured oxides. That one was 1.6 to 1.8 times too high for five of nine films with much La or Zr, and only 0.4 to 0.6 of the four highest measured constants, those of Nb₂O₅, SrTa₂O₆, LaLuO₃ and a bismuth borate.", "electronic_dielectric_constant": 2.88, "static_dielectric_constant": 9.17, "mean_born_charges_e": {"Al": 2.54, "Mg": 1.97, "N": -2.1, "O": -1.85}}, "notes_on_the_results": {"remarks": ["1 of the 6 melts showed Bragg peaks at first, and ended amorphous only when cooled again, faster.", "One melt gave no relaxation. The relaxation stalled."]}, "run_times": ["r²SCAN+rVV10 relaxation, perturbation theory with a field and Allen–Feldman sums in our DFT code (104 atoms): 427 s on 16 vCPUs (AMD EPYC)."]}